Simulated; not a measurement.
{"material": "amorphous Si₆₂Ca₃₈ oxide", "nominal_atomic_percent": {"Ca": 14.5, "O": 61.83, "Si": 23.66}, "how_its_cells_were_made": "The learned potential PET-MAD-S 1.6 cooled 6 melts of about 101 atoms (starting temperature 3200 to 4200 K) at 71 to 92 K/ps, with its pressure corrected to DFT's, to 45% of their starting temperature, and then to 300 K in a few ps. VASP, in r²SCAN+rVV10 without spin, then relaxed each glass's atoms and volume at 0 K. Springs kept the hot anions from pairing. So fast a quench leaves more disorder than a real glass has, and the composition may really crystallise or unmix.", "cell": "Number 5 of 6. One cell's values scatter about the glass's.", "atoms_in_the_cell": {"Ca": 15, "O": 63, "Si": 24}, "structure": {"method": "A learned potential's quench, last relaxed in r²SCAN+rVV10 by our DFT code.", "cubic_cell_side_angstrom": 11.124, "positions_angstrom": {"Ca": [[9.26, 8.8, 1.99], [10.53, 2.56, 6.31], [7.19, 7.72, 8.38], [10.84, 0.51, 0.18], [6.07, 11.0, 8.4], [3.81, 8.1, 8.43], [7.59, 1.84, 0.73], [6.97, 3.97, 7.45], [0.18, 6.65, 3.4], [9.14, 6.28, 6.16], [3.72, 3.59, 5.69], [5.32, 1.24, 3.73], [2.69, 10.8, 6.35], [10.37, 9.98, 8.09], [3.25, 3.09, 1.78]], "O": [[9.72, 6.64, 1.54], [6.2, 11.05, 10.9], [4.91, 1.59, 9.69], [8.66, 10.7, 0.71], [4.55, 7.66, 1.08], [9.87, 10.85, 3.16], [5.48, 8.54, 9.81], [4.98, 1.66, 1.29], [6.37, 5.89, 3.69], [8.78, 7.97, 4.38], [9.21, 1.72, 10.31], [2.08, 5.09, 4.72], [0.36, 2.58, 3.84], [3.52, 10.53, 8.43], [1.77, 2.0, 5.98], [7.94, 9.77, 9.4], [4.75, 3.56, 7.89], [8.87, 8.42, 7.04], [7.02, 8.73, 0.72], [3.37, 0.01, 11.02], [11.08, 9.39, 0.44], [4.03, 6.21, 9.65], [8.72, 4.05, 5.68], [1.77, 7.57, 1.1], [10.05, 10.08, 5.53], [7.33, 0.76, 2.78], [6.81, 6.29, 6.36], [0.32, 7.41, 9.89], [1.01, 2.25, 1.31], [9.85, 0.98, 7.74], [4.44, 5.91, 5.41], [7.36, 1.8, 8.35], [2.99, 1.76, 3.67], [5.63, 8.16, 4.7], [2.31, 8.98, 10.13], [5.62, 9.03, 7.18], [1.08, 0.06, 4.45], [5.72, 4.59, 1.46], [10.14, 4.95, 10.53], [7.4, 3.56, 3.29], [1.07, 0.07, 9.5], [9.46, 3.4, 8.35], [10.57, 4.35, 2.02], [8.14, 4.47, 0.75], [0.08, 6.97, 5.66], [2.61, 7.72, 5.45], [6.25, 3.84, 10.13], [1.13, 9.24, 6.94], [4.72, 3.68, 3.58], [0.26, 8.82, 3.42], [8.88, 1.77, 4.63], [3.21, 6.82, 3.12], [3.63, 3.62, 10.4], [9.58, 1.96, 2.08], [4.79, 10.7, 5.29], [3.03, 5.4, 0.9], [1.81, 6.87, 7.74], [6.42, 2.67, 5.52], [7.37, 10.01, 5.47], [10.74, 5.58, 8.11], [1.63, 5.11, 9.73], [6.59, 6.42, 10.88], [8.21, 5.64, 8.65]], "Si": [[6.02, 4.44, 3.06], [9.55, 4.88, 9.02], [1.6, 1.63, 4.41], [8.72, 9.07, 5.55], [1.26, 7.73, 6.39], [2.52, 10.58, 9.7], [5.81, 9.5, 5.64], [5.79, 7.83, 0.06], [7.81, 3.04, 4.81], [8.83, 0.97, 3.2], [3.11, 5.17, 10.37], [8.92, 1.83, 8.75], [3.19, 6.91, 1.53], [11.0, 2.79, 2.27], [5.92, 6.61, 5.08], [9.63, 5.19, 0.93], [3.05, 6.34, 4.67], [4.86, 3.18, 9.42], [10.97, 10.14, 4.17], [1.03, 8.4, 11.01], [4.8, 0.76, 11.11], [0.86, 6.25, 8.9], [7.53, 10.03, 10.94], [6.67, 4.89, 0.18]]}}, "density": {"method": "The volume that VASP's r²SCAN+rVV10 gave after the learned potential's quench.", "known_error": "It was 4% from the measured density (root mean square) in 45 oxide glasses and dense films.", "g_per_cm3": 2.75}, "thermal_conductivity": {"method": "Calculated by the harmonic theory of Allen and Feldman, in r²SCAN+rVV10 without spin, by our plane-wave PAW DFT code. That relaxed the cell's atoms again at its volume, to 0.003 eV/Å, and found its force constants by perturbation theory, at 500 eV and Γ. They were interpolated to 4×4×4 wavevectors, with the long-ranged forces of the Born charges. A mode's diffusivity sums its couplings to the others by the heat flux, and we gave that sum's delta function a Gaussian's standard deviation of 1.3 meV, which is four spacings of the lower half of the modes. The modes have Bose–Einstein statistics, and the structure is frozen at every temperature. Anharmonicity, the long free paths of sound waves, any electrons' heat and a film's interfaces are left out.", "known_error": "It usually reads low, and it failed its check on films. For about 55 bulk oxide glasses at room temperature, it gave a median 0.8 of the measured value, and 0.65 to 1.1 for eight in ten. About a quarter of those were measured as diffusivities, which we multiplied by our own heat capacities. For 19 oxide and nitride films the median was 0.8 too, but that range was 0.5 to 1.6, and it predicted the changes between one laboratory's films no better than assuming none. In–Zn and In–Ga–Zn oxides read 0.45 to 0.75, and no oxide of Hf or Zr could be checked. Other temperatures are nearly unchecked, and the cold values can be much lower still, as Si₃N₄'s was at 100 K.", "at_300_k_w_per_m_k": 0.822, "along_x_y_and_z_at_300_k_w_per_m_k": [0.848, 0.857, 0.759], "by_temperature_w_per_m_k": {"100 K": 0.442, "150 K": 0.598, "200 K": 0.7, "250 K": 0.77, "300 K": 0.822, "400 K": 0.891, "500 K": 0.934, "600 K": 0.963}}, "dielectric_response": {"method": "Perturbation theory in r²SCAN+rVV10 by our DFT code, on a shifted 2×2×2 mesh, with the ions' part from the harmonic modes at Γ. One soft mode can dominate that part in a cell.", "known_error": "These weren't themselves checked against measurements. In 356 oxide cells both constants were a median 2% above those of a method in VASP, whose static constant erred by about 25% against measured oxides. That one was 1.6 to 1.8 times too high for five of nine films with much La or Zr, and only 0.4 to 0.6 of the four highest measured constants, those of Nb₂O₅, SrTa₂O₆, LaLuO₃ and a bismuth borate.", "electronic_dielectric_constant": 2.6, "static_dielectric_constant": 8.78, "mean_born_charges_e": {"Ca": 2.37, "O": -1.74, "Si": 3.1}}, "run_times": ["r²SCAN+rVV10 relaxation, perturbation theory with a field and Allen–Feldman sums in our DFT code (102 atoms): 480 s on 16 vCPUs (AMD EPYC)."]}